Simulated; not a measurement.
{"formula": "NaNi4P3", "space_group": "P4/mmm", "property": "plasma frequency and Fermi velocity", "method": {"name": "r²SCAN", "program": "The DFT code and BoltzTraP2 26.3.1", "known_error": "In our tests on 28 metals, its plasma frequencies missed the measured ones by 13% in the median and were mostly too high, most of all in the magnets Fe and FeSn, at 1.7 and 2.6 times the measured."}, "notes": ["BoltzTraP2 interpolated the bands from 450 irreducible k-points. The sums over the Fermi surface are at 300 K, without spin–orbit coupling. The plasma frequency is Drude's, unscreened. All electrons are taken to have one mean free path λ, which isn't calculated. Correlations that make electrons heavier are left out."], "values": {"plasma_frequency_eV": 4.65, "rms_fermi_velocity_1e5_m_per_s": 4.31, "resistivity_times_mean_free_path_1e-16_ohm_m2": 10.1, "lowest_plasma_frequency_eV": 3.32, "highest_plasma_frequency_eV": 5.19, "resistivity_times_mean_free_path_along_best_axis_1e-16_ohm_m2": 8.23, "resistivity_times_mean_free_path_along_worst_axis_1e-16_ohm_m2": 18.9}, "structure": {"cell": {"a": 3.784, "c": 7.146}, "sites": [["Na", "1a", 0, 0, 0], ["Ni", "4i", 0, 0.5, 0.3217], ["P", "1b", 0, 0, 0.5], ["P", "2h", 0.5, 0.5, 0.158]], "relaxed_in": "r²SCAN", "starting_structure": "a calculated one from the Alexandria database"}, "ground_state": {"method": "r²SCAN", "program": "dft", "energy_above_hull_meV_per_atom": 2, "magnetic_order": "none"}, "notes_on_the_results": {"notes": ["The plasma frequency is 5.19 eV in the ab plane and 3.32 along c, with a root mean square of 4.65. On their own k-mesh, these sums have 0.57 states per eV and atom at the Fermi level.", "The resistivity times λ is 8.23 × 10⁻¹⁶ Ω m² in the ab plane and 18.9 along c, with a harmonic mean of 10.1."]}, "run_times": {"this_property": ["r²SCAN single point with band energies, 2 runs (8 atoms, 432 k-points): 10 s (bands at 84 k-points) and 33 s (bands at 195 k-points) on 4 vCPUs (Intel Xeon).", "r²SCAN single point with band energies, 3 runs (8 atoms, 432 k-points): from 11 s (bands at 320 k-points) to 27 s (bands at 450 k-points) on 16 vCPUs, summing to 50 s.", "BoltzTraP2, band interpolation and Boltzmann transport, 3 runs (8 atoms, 5 bands): from 4 s (84 irreducible k-points) to 5 s (450 irreducible k-points) on 4 vCPUs (Intel Xeon), summing to 13 s.", "Together these used 17 vCPU-minutes."]}}